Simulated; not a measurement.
{"molecule": "BH3(NHMe2)", "what": "How (dimethylamine)trihydridoboron ionises, takes up an electron and breaks into ions, in the gas", "formula": "C2H10BN", "ligands": {"NHMe2": "dimethylamine"}, "about": "Each species is calculated as one molecule in vacuum, in its lowest form found. Molecules are chosen to fill series, and some have never been made.", "series": ["The ions of MH3(NHMe2), in the gas", "The ions of B(NHMe2)X3, in the gas", "The ions of BH3L (L neutral), in the gas", "Ions by the loss of H from MH3(NHMe2), in the gas", "Ions by the loss of X from B(NHMe2)X3, in the gas", "Ions by the loss of H from BH3L (L neutral), in the gas", "Ions by the loss of NHMe2 from MH3(NHMe2), in the gas", "Ions by the loss of NHMe2 from B(NHMe2)X3, in the gas", "Ions by the loss of L from BH3L (L neutral), in the gas"], "method": {"program": "PySCF 2.15.1, with density fitting. Our own code converges most of its orbitals, by direct minimisation, moves the atoms, and does some of its sums in a faster order.", "structures": "Relaxed in ωB97X-D3(BJ) and def2-TZVP (def2-SVP on C and H past 12 atoms), with core potentials beyond Kr, and with diffuse s and p functions for an anion. Differences of its forces gave the harmonic vibrations. Hirshfeld's charges and spins rest on spherical, spin-restricted Hartree–Fock atoms in their ground configurations, with fractional fillings.", "search": "A neutral's shapes, conformers and spins were searched with the learned potential OrbMol-v2, and then with DFT. Each ion was relaxed in its likely spins, first in def2-SVP, from the neutral's structure, from forms that the potential proposed and, with up to 8 atoms, from stretched and bent ones. It's the lowest form that any start reached, even if its bonds changed. Other isomers weren't searched for, and may lie lower.", "energies": "Differences of single points on those structures, with all electrons and scalar relativity (X2C), in x2c-TZVPPall with diffuse s, p and d functions (on H, x2c-TZVPall with a diffuse s). Each electronic state is the lowest found in ωB97X-D3(BJ), and the other methods start from it. Open shells are unrestricted, and so is a singlet where that was found to lower it. The main method is ωB97M-V, whose VV10 term is added after convergence, and B2GP-PLYP is a double hybrid. Each species has the spin that is lowest in ωB97M-V, unless all three other functionals put another lower. PBE0, and r²SCAN more so, tend to spread a hole or an extra electron too widely, which makes such ions too stable. An anion counts only if it holds its electron, in ωB97M-V and at its own structure, since the energy of one that doesn't depends on the basis.", "CCSD(T)": "On BHandHLYP's determinant of the same state, in x2c-QZVPPall with diffuse s to f functions (on H, x2c-TZVPPall with diffuse s and p). The empty orbitals are cut to the natural ones with fillings over about 10⁻⁴, and MP2 adds the rest. The valence is correlated, with the outer core of groups 1 to 12 and the filled d shell of groups 13 and 14. It isn't extrapolated to a complete basis.", "shared_terms": "Every method's value includes the same spin–orbit shift, from two-component X2C with Boettger's screening, in a split-valence basis, with 30% exact and 70% non-collinear Slater exchange, whose spin part is scaled where a transition metal's spin would otherwise change. In tests that scaling itself lowered a state by up to 0.14 eV (2% of an ionisation energy), and which states had it isn't recorded. The shift can also miss much of a degenerate level's lowering, which matters most in small radicals of heavy metals. Adiabatic values and thresholds are for 0 K, with the same unscaled zero-point energies. Vertical ones have none. An affinity is positive where the anion lies below the neutral.", "neutrals_whose_search_was_refined_in_PBE0-D3(BJ)_in_dft": ["BH3(NHMe2)", "BH3", "HNMe2"]}, "checks_against_measurements": ["On 58 measured vertical ionisation energies of main-group molecules (all closed-shell, and mostly halides, hydrides and organics), ωB97M-V is off by a mean of 0.14 eV (1.3%), which passes the limit of 3% that was set beforehand, as do its trends. It had no case like this one, so this counts as unchecked.", "On 34 measured adiabatic ionisation energies of main-group molecules (mostly small hydrides, halides and alkyls, and none of Ga, In, Sn or Zn), ωB97M-V is off by a mean of 0.16 eV (1.6%), which passes the limit of 3% that was set beforehand, as do its trends. It had no case like this one, so this counts as unchecked.", "On 16 measured thresholds of dissociative ionisation (of halomethanes, three hydrides and three carbonyls), ωB97M-V is off by a mean of 0.25 eV (2.1%), which passes the limit of 3% that was set beforehand, as do its trends. It had no case like this one, so this counts as unchecked.", "Vertical affinities and the other thresholds have no check of their own."], "check_of_the_search": "120 of these molecules, of up to 25 atoms, were drawn at random and calculated again from other starts, with twice the search. Of 63 main-group ones, 59 kept their ionisation energies and adiabatic affinity within 0.05 eV (about 0.5% of an ionisation energy), and in 1 a value changed by over 0.2 eV or only one search found the ion. Of 57 with a transition metal, 54 kept their ionisation energies and adiabatic affinity within 0.05 eV (about 0.5% of an ionisation energy), and in none a value changed by over 0.2 eV or only one search found the ion.", "check_in_a_second_code": "Psi4 1.11 repeated ωB97M-V's single points for 56 small molecules drawn at random, from its own first guess and with no search for the electronic state. Of 99 adiabatic ionisation energies and affinities, 88 agree within 0.02 eV (about 0.2% of an ionisation energy, or 1% of an affinity), and 9 differ by over 0.1 eV. In 8 of those Psi4's total energies are the higher, as they would be if it stopped in a higher state. The median difference is 0.3 meV. ", "ionisation": {"vertical_ionisation_energy": {"eV": {"ωB97M-V": 10.38, "PBE0-D3(BJ)": 10.15, "r²SCAN-D4": 10.05, "B2GP-PLYP-D3(BJ)": 10.31, "CCSD(T)": 10.46}, "agreement": "They agree on its sign, and span 0.41 eV (4% of ωB97M-V's).", "of_which_eV": {"spin–orbit": 0.0}}, "adiabatic_ionisation_energy": {"eV": {"ωB97M-V": 8.85, "PBE0-D3(BJ)": 8.68, "r²SCAN-D4": 8.64, "B2GP-PLYP-D3(BJ)": 8.81, "CCSD(T)": 8.94}, "agreement": "They agree on its sign, and span 0.30 eV (3% of ωB97M-V's).", "of_which_eV": {"zero-point": -0.07, "spin–orbit": 0.0}}, "the_ion's_relaxation_from_the_neutral's_structure_in_ωB97M-V_eV": -1.46, "the_orbital_that_is_emptied_in_ωB97M-V": {"percent_on": {"H 1s": 54, "B 2p": 39, "beyond the free atoms' filled and partly filled shells": 5}, "rms_radius_Å": 1.4, "without_that_electron_it_is_a": "doublet"}}, "attachment": {"notes": ["At the neutral's structure, BH3(NHMe2)⁻ isn't bound in these calculations, so no vertical affinity is given.", "No form of BH3(NHMe2)⁻ was found that holds its electron and lies less than 1 eV above BH3(NHMe2), in ωB97X-D3(BJ) and without zero-point energy.", "With its dipole of 5.2 D in ωB97M-V, the neutral may hold an electron very weakly at its own structure, farther out than these bases reach."]}, "breaking": {"a_threshold_is": "The least energy that an electron has to bring, for two parts at rest in their lowest forms. An ion can appear later than that, since no barrier or rate of breaking is calculated, and attachment happens only at the molecule's resonances, which aren't calculated either. A negative threshold means that the step gives out energy. To break a bond into neutrals or an ion pair, an electron usually has to excite the molecule first, which can take several eV more than the energy given. Only the breaks that are listed were calculated, and another, such as one within a ligand or the loss of H2 or HX, may need less.", "breaks": [{"parts": [{"species": "BH2(NHMe2)", "name": "(dimethylamine)dihydridoboron", "spins": {"BH2(NHMe2)": "doublet", "BH2(NHMe2)⁺": "singlet"}, "in_ωB97M-V_eV": {"adiabatic ionisation energy": 5.18}, "notes": ["No form of BH2(NHMe2)⁻ was found that holds its electron and lies less than 1 eV above BH2(NHMe2), in ωB97X-D3(BJ) and without zero-point energy."]}, {"species": "H", "name": "hydrogen atom", "spins": {"H": "doublet", "H⁺": "singlet", "H⁻": "singlet"}, "in_ωB97M-V_eV": {"adiabatic ionisation energy": 13.45, "adiabatic electron affinity": 0.76}}], "thresholds": [{"bond dissociation energy at 0 K": "BH3(NHMe2) → BH2(NHMe2) + H", "eV": {"ωB97M-V": 4.37, "PBE0-D3(BJ)": 4.14, "r²SCAN-D4": 4.1, "B2GP-PLYP-D3(BJ)": 4.25, "CCSD(T)": 4.32}, "agreement": "They agree on its sign, and span 0.27 eV (6% of ωB97M-V's).", "of_which_eV": {"zero-point": -0.31, "spin–orbit": 0.0}}, {"dissociative ionisation": "e⁻ + BH3(NHMe2) → BH2(NHMe2)⁺ + H + 2 e⁻", "eV": {"ωB97M-V": 9.55, "PBE0-D3(BJ)": 9.53, "r²SCAN-D4": 9.59, "B2GP-PLYP-D3(BJ)": 9.42, "CCSD(T)": 9.58}, "agreement": "They agree on its sign, and span 0.17 eV (2% of ωB97M-V's).", "of_which_eV": {"zero-point": -0.26, "spin–orbit": 0.0}, "dissociation_energy_of_BH3(NHMe2)⁺_into_these_in_ωB97M-V_eV": 0.71}, {"dissociative ionisation": "e⁻ + BH3(NHMe2) → BH2(NHMe2) + H⁺ + 2 e⁻", "eV": {"ωB97M-V": 17.82, "PBE0-D3(BJ)": 17.78, "r²SCAN-D4": 17.7, "B2GP-PLYP-D3(BJ)": 17.83, "CCSD(T)": 17.92}, "agreement": "They agree on its sign, and span 0.22 eV (1% of ωB97M-V's).", "of_which_eV": {"zero-point": -0.31, "spin–orbit": 0.0}, "dissociation_energy_of_BH3(NHMe2)⁺_into_these_in_ωB97M-V_eV": 8.98}, {"dissociative attachment": "e⁻ + BH3(NHMe2) → BH2(NHMe2) + H⁻", "eV": {"ωB97M-V": 3.61, "PBE0-D3(BJ)": 3.56, "r²SCAN-D4": 3.42, "B2GP-PLYP-D3(BJ)": 3.74, "CCSD(T)": 3.6}, "agreement": "They agree on its sign, and span 0.32 eV (9% of ωB97M-V's).", "of_which_eV": {"zero-point": -0.31, "spin–orbit": 0.0}}, {"ion pair": "e⁻ + BH3(NHMe2) → BH2(NHMe2)⁺ + H⁻ + e⁻", "eV": {"ωB97M-V": 8.79, "PBE0-D3(BJ)": 8.95, "r²SCAN-D4": 8.91, "B2GP-PLYP-D3(BJ)": 8.92, "CCSD(T)": 8.86}, "agreement": "They agree on its sign, and span 0.16 eV (2% of ωB97M-V's).", "of_which_eV": {"zero-point": -0.26, "spin–orbit": 0.0}}]}, {"parts": [{"species": "BH3", "name": "borane", "spins": {"BH3": "singlet", "BH3⁺": "doublet"}, "in_ωB97M-V_eV": {"adiabatic ionisation energy": 11.87}, "notes": ["No form of BH3⁻ was found that holds its electron and lies less than 1 eV above BH3, in ωB97X-D3(BJ) and without zero-point energy."]}, {"species": "HNMe2", "name": "dimethylamine", "spins": {"HNMe2": "singlet", "HNMe2⁺": "doublet"}, "in_ωB97M-V_eV": {"adiabatic ionisation energy": 8.19}, "notes": ["No form of HNMe2⁻ was found that holds its electron and lies less than 1 eV above HNMe2, in ωB97X-D3(BJ) and without zero-point energy."]}], "thresholds": [{"bond dissociation energy at 0 K": "BH3(NHMe2) → BH3 + HNMe2", "eV": {"ωB97M-V": 1.49, "PBE0-D3(BJ)": 1.59, "r²SCAN-D4": 1.57, "B2GP-PLYP-D3(BJ)": 1.44, "CCSD(T)": 1.53}, "agreement": "They agree on its sign, and span 0.15 eV (10% of ωB97M-V's).", "of_which_eV": {"zero-point": -0.23, "spin–orbit": 0.0}}, {"dissociative ionisation": "e⁻ + BH3(NHMe2) → BH3⁺ + HNMe2 + 2 e⁻", "eV": {"ωB97M-V": 13.36, "PBE0-D3(BJ)": 13.35, "r²SCAN-D4": 13.28, "B2GP-PLYP-D3(BJ)": 13.3, "CCSD(T)": 13.51}, "agreement": "They agree on its sign, and span 0.23 eV (2% of ωB97M-V's).", "of_which_eV": {"zero-point": -0.35, "spin–orbit": 0.0}, "dissociation_energy_of_BH3(NHMe2)⁺_into_these_in_ωB97M-V_eV": 4.52}, {"dissociative ionisation": "e⁻ + BH3(NHMe2) → BH3 + HNMe2⁺ + 2 e⁻", "eV": {"ωB97M-V": 9.69, "PBE0-D3(BJ)": 9.63, "r²SCAN-D4": 9.51, "B2GP-PLYP-D3(BJ)": 9.62, "CCSD(T)": 9.82}, "agreement": "They agree on its sign, and span 0.31 eV (3% of ωB97M-V's).", "of_which_eV": {"zero-point": -0.29, "spin–orbit": 0.0}, "dissociation_energy_of_BH3(NHMe2)⁺_into_these_in_ωB97M-V_eV": 0.84}]}], "notes": ["In ωB97M-V the lowest dissociative ionisation here is e⁻ + BH3(NHMe2) → BH2(NHMe2)⁺ + H + 2 e⁻, at 9.55 eV. Another is lower in r²SCAN-D4."]}, "structures": [{"species": "BH3(NHMe2)", "spin": "singlet", "in_ωB97X-D3(BJ)": {"parts": [{"part": "B", "count": 1, "Hirshfeld_charge_e": -0.09}, {"part": "H", "count": 3, "distances_Å": {"B–H": 1.219}, "Hirshfeld_charge_e": -0.11}, {"part": "NHMe2", "count": 1, "distances_Å": {"B–N": 1.639}, "Hirshfeld_charge_e": 0.41}], "angles_degrees": {"H–B–H": [113], "H–B–N": [105]}, "zero_point_energy_eV": 3.475, "atoms_Å": "B 0.000 0.000 0.000; H 1.163 0.150 0.334; H -0.131 -0.260 -1.183; H -0.615 -0.759 0.727; C -0.678 1.889 1.621; N -0.700 1.467 0.206; C -0.097 2.489 -0.673; H -1.177 2.862 1.753; H 0.371 1.962 1.938; H -1.173 1.121 2.227; H -1.670 1.345 -0.072; H -0.174 2.151 -1.714; H 0.966 2.577 -0.413; H -0.595 3.463 -0.549"}}, {"species": "BH3(NHMe2)⁺", "spin": "doublet", "⟨S²⟩_in_ωB97M-V": 0.75, "starts_relaxed": {"by the learned potential": 20, "by DFT": 3}, "in_ωB97X-D3(BJ)": {"parts": [{"part": "B", "count": 1, "Hirshfeld_charge_e": 0.15, "Hirshfeld_spin": 0.44}, {"part": "H", "count": 1, "distances_Å": {"B–H": 1.183}, "Hirshfeld_charge_e": -0.02, "Hirshfeld_spin": 0.02}, {"part": "H", "count": 2, "distances_Å": {"B–H": 1.278}, "Hirshfeld_charge_e": 0.1, "Hirshfeld_spin": 0.23}, {"part": "NHMe2", "count": 1, "distances_Å": {"B–N": 1.54}, "Hirshfeld_charge_e": 0.67, "Hirshfeld_spin": 0.08}], "angles_degrees": {"H–B–H": [56, 119], "H–B–N": [114, 119]}, "zero_point_energy_eV": 3.401, "atoms_Å": "B 0.000 0.000 0.000; H 1.149 -0.029 0.277; H -0.429 -0.754 -0.939; H -0.706 -1.049 0.187; C -0.772 1.762 1.592; N -0.778 1.320 0.155; C -0.196 2.375 -0.744; H -1.335 2.701 1.681; H 0.269 1.914 1.902; H -1.236 0.983 2.212; H -1.753 1.191 -0.119; H -0.249 2.033 -1.786; H 0.851 2.534 -0.457; H -0.768 3.305 -0.622"}}], "run_times": ["ωB97X-D3(BJ) relaxations of a neutral species, with its vibrations, and its single points in four functionals and with spin–orbit coupling, and its ions at that structure, its Hartree–Fock orbitals and its dipole in small fields, in PySCF, 5 runs (1 to 14 atoms): 6 to 425 s each on 4 vCPUs (AMD EPYC, Intel Xeon).", "CCSD(T) in a quadruple-zeta basis, in PySCF, 4 runs (13 to 14 atoms): 56 to 385 s each on 8 vCPUs (AMD EPYC, Intel Xeon).", "search over the ions' shapes, conformers and spins, with the learned potential OrbMol-v2, 4 runs (4 to 14 atoms): 21 to 83 s each on 4 vCPUs (AMD EPYC, Intel Xeon).", "ωB97X-D3(BJ) relaxations of a cation, with its vibrations, and its single points in four functionals and with spin–orbit coupling, in PySCF, 5 runs (1 to 14 atoms): 4 to 546 s each on 4 vCPUs (AMD EPYC).", "ωB97X-D3(BJ) relaxations of an anion, in PySCF, 4 runs (4 to 14 atoms): 20 to 334 s each on 4 vCPUs (AMD EPYC).", "search over shapes, conformers and spins, with the learned potential OrbMol-v2 (13 atoms): 39 s on 4 vCPUs (Intel Xeon).", "CCSD(T) in a quadruple-zeta basis, in PySCF, 7 runs (1 to 10 atoms): 4 to 116 s each on 4 vCPUs (AMD EPYC).", "ωB97X-D3(BJ) relaxations of an anion, with its vibrations, and its single points in four functionals and with spin–orbit coupling, in PySCF (1 atoms): 4 s on 4 vCPUs (AMD EPYC)."]}